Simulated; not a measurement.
{"material": "amorphous Ta₅₈Pb₃₁Ge₁₁ oxide", "family": "optical oxide films and glasses", "design": {"base": "Ta", "second": "Ge", "second_percent": 11, "third": "Pb", "third_percent": 31, "fourth": null, "fourth_percent": 0}, "nominal_atomic_percent": {"Ge": 3.69, "O": 66.44, "Pb": 10.4, "Ta": 19.46}, "method": "One cell of this glass, which learned potentials quenched from the melt and DFT then relaxed. One cell's values scatter about the glass's. Springs kept the hot anions from pairing. So fast a quench leaves more disorder than a real glass has, and the composition may really crystallise or unmix. VASP then calculated the cells in r²SCAN+rVV10 at one k-point, without spin. A cell counts as relaxed if no force is over 0.15 eV/Å. A learned potential proposes how the ions follow a strain or a field, and directions in which it slides are pinned. That can leave one cell's modulus a fifth too high. The moduli are Voigt's averages, an upper bound. Neighbours are counted within 1.32 times the cation's usual distance to its three nearest anions, and their means are over the cations. The mean bond length averages each kind of bond's median. The formation energy is from the elements' crystals and molecules, whose runs had their own cutoff and k-meshes, with no correction. The electrons' responses are plain r²SCAN's. The spectrum is of independent electrons on a finer mesh, with the empty bands raised by HSE06's shift. Tauc's line is fitted where α is 30,000 to 200,000 per cm, and no gap is given where it ends well below the cells' lowest transitions. The index is at 633 nm, from ε∞ in a finite field, with that spectrum's dispersion.", "check_against_measurements": {"summary": "Against measurements on dense films and bulk glasses of oxides and oxynitrides, this method's mean error, and its root-mean-square error in a change, were: density 1% low and 5% (45 cases); Young's modulus 18% low and 21% (29 cases); index 1% high and 3% (34 cases); dielectric constant κ 3% low and 37% (76 cases); Tauc gap 13% low and 23% (31 cases, and 1 with no value). Over amorphous materials of all sorts, they were 1% high and 2% for 50 bond lengths, and 1% high and 13% for 53 coordination numbers. No formation energy or thermal conductivity was compared.", "properties": {"density": {"bar": "met", "least_change_taken_as_resolved": "12%"}, "Young's modulus": {"bar": "missed, with an error in a change of 21% (23% among films), against a bar of 11% and 64% for predicting no change", "least_change_taken_as_resolved": "26%"}, "refractive index": {"bar": "missed, with an error in a change of 4.1% among films, against a bar of 3.5% and 19% for predicting no change", "least_change_taken_as_resolved": "7%"}, "dielectric constant κ": {"bar": "missed, with an error in a change of 37% (45% among films), against a bar of 15% and 90% for predicting no change", "least_change_taken_as_resolved": "57%"}, "Tauc gap": {"bar": "missed, with an error in a change of 23%, against a bar of 9% and 39% for predicting no change", "least_change_taken_as_resolved": "26%"}, "mean bond length": {"bar": "missed, with an error in a change of 2.7% among films, against a bar of 2% and 22% for predicting no change", "least_change_taken_as_resolved": "4%"}, "mean coordination number": {"bar": "missed, with an error in a change of 13% (15% among films), against a bar of 10% and 69% for predicting no change", "least_change_taken_as_resolved": "17%"}}}, "atoms_in_the_cell": {"Ge": 3, "O": 67, "Pb": 11, "Ta": 20}, "density_g_per_cm3": 7.897, "youngs_modulus_gpa": 69.973, "mean_coordination": 5.735, "mean_bond_length_angstrom": 2.151, "formation_energy_ev_per_atom": -2.579, "static_dielectric_constant": 19.099, "refractive_index": 2.175, "tauc_gap_ev": 4.044, "bulk_modulus_gpa": 60.408, "shear_modulus_gpa": 26.77, "electronic_dielectric_constant": 4.512, "hse06_gap_between_levels_at_gamma_ev": 4.292, "failures": [], "structure_from_the_learned_potential": {"cubic_cell_side_angstrom": 11.697, "positions_angstrom": {"Ge": [[7.251, 10.121, 5.417], [8.342, 3.405, 4.679], [0.534, 7.283, 8.121]], "O": [[9.603, 2.019, 4.657], [0.189, 9.662, 11.251], [5.772, 9.842, 6.328], [8.314, 6.737, 7.23], [2.545, 0.717, 2.622], [3.076, 1.716, 9.493], [10.583, 3.887, 8.943], [5.359, 6.246, 11.28], [10.396, 9.801, 4.089], [3.348, 10.202, 3.378], [10.772, 3.206, 11.565], [1.237, 10.169, 5.161], [0.303, 1.58, 9.706], [10.107, 5.153, 6.231], [3.382, 4.709, 1.167], [8.017, 7.023, 9.831], [10.644, 7.513, 4.937], [0.869, 1.135, 4.757], [9.371, 1.266, 8.396], [8.732, 7.031, 3.33], [4.263, 8.111, 7.892], [8.149, 2.834, 6.44], [6.196, 2.918, 0.968], [7.8, 5.164, 5.066], [2.702, 9.657, 0.854], [2.786, 10.349, 9.938], [5.124, 2.853, 7.843], [10.647, 6.996, 8.841], [5.221, 9.463, 1.712], [0.971, 5.654, 7.597], [7.978, 8.489, 5.335], [10.046, 9.223, 1.473], [3.754, 5.099, 7.599], [9.995, 8.977, 7.162], [0.843, 8.392, 6.814], [4.861, 11.095, 8.589], [3.06, 0.591, 0.159], [3.834, 3.561, 5.114], [7.046, 10.762, 3.867], [0.857, 4.16, 5.426], [9.167, 5.625, 0.171], [10.788, 11.396, 6.375], [2.041, 3.199, 7.539], [7.177, 5.41, 1.581], [5.127, 11.097, 11.62], [2.681, 7.221, 11.586], [6.928, 2.733, 3.87], [2.372, 4.572, 10.112], [8.209, 2.112, 10.589], [11.108, 2.354, 6.824], [5.749, 9.013, 10.198], [10.134, 0.309, 11.116], [0.835, 8.394, 2.801], [5.241, 0.612, 2.395], [9.502, 9.37, 9.959], [4.709, 3.88, 10.37], [9.319, 4.092, 3.197], [10.797, 6.408, 2.034], [7.945, 10.554, 0.168], [8.109, 11.492, 6.285], [2.87, 6.306, 5.164], [1.473, 7.857, 9.445], [5.68, 1.361, 10.121], [7.45, 9.198, 8.192], [7.216, 4.551, 10.204], [7.332, 7.886, 0.581], [3.389, 0.435, 5.684]], "Pb": [[7.465, 0.752, 2.537], [11.172, 5.426, 10.79], [5.249, 1.738, 5.742], [1.662, 2.384, 11.479], [7.686, 0.072, 9.522], [3.126, 8.061, 2.417], [7.044, 4.604, 7.57], [1.271, 1.012, 7.494], [3.114, 8.439, 5.911], [0.036, 2.813, 3.704], [5.427, 4.201, 2.708]], "Ta": [[2.69, 4.685, 6.008], [4.045, 0.199, 10.213], [3.572, 5.533, 11.295], [2.251, 11.621, 4.344], [6.358, 9.463, 0.233], [6.447, 2.923, 10.885], [11.184, 9.607, 5.761], [9.475, 1.134, 6.49], [10.004, 10.197, 11.52], [10.285, 2.189, 10.109], [8.877, 6.82, 5.385], [9.028, 5.598, 2.142], [11.382, 4.228, 7.109], [8.957, 8.089, 8.516], [3.922, 11.246, 1.729], [1.93, 9.023, 10.928], [5.522, 9.368, 8.234], [3.614, 3.542, 8.715], [10.769, 8.175, 2.927], [7.281, 6.187, 11.344]]}}, "structure_relaxed_by_dft": {"cubic_cell_side_angstrom": 11.476, "positions_angstrom": {"Ge": [[6.931, 10.006, 5.608], [8.112, 3.234, 4.637], [0.704, 7.157, 7.967]], "O": [[8.939, 1.507, 4.474], [0.377, 9.652, 11.01], [5.472, 9.469, 6.394], [8.059, 6.515, 7.218], [2.677, 0.945, 2.444], [3.216, 1.553, 8.806], [10.598, 3.761, 8.623], [4.872, 5.827, 0.266], [10.274, 9.576, 3.801], [3.339, 10.203, 3.252], [10.531, 3.262, 11.394], [1.251, 9.989, 4.9], [0.498, 1.602, 9.68], [10.054, 5.3, 6.161], [2.324, 4.199, 1.048], [8.194, 6.806, 10.103], [10.754, 7.371, 4.744], [0.523, 1.075, 4.025], [9.565, 1.155, 8.219], [8.683, 7.182, 3.404], [4.187, 7.638, 7.742], [7.994, 2.856, 6.38], [6.494, 3.68, 0.321], [7.923, 5.206, 4.703], [2.992, 9.486, 0.784], [2.879, 10.128, 9.605], [5.325, 3.077, 8.205], [10.642, 6.829, 8.758], [5.532, 9.663, 1.996], [1.152, 5.669, 7.159], [7.721, 8.487, 5.247], [9.947, 8.824, 1.163], [3.796, 4.911, 7.329], [9.746, 8.325, 6.762], [0.929, 8.439, 6.795], [5.166, 10.768, 8.563], [3.148, 0.679, 0.049], [3.902, 3.497, 4.884], [6.405, 11.099, 4.358], [0.95, 4.169, 5.087], [8.631, 5.229, 0.626], [10.476, 11.005, 6.177], [1.836, 3.21, 7.344], [6.726, 5.34, 2.162], [5.085, 10.728, 11.345], [2.384, 7.013, 0.119], [6.622, 2.662, 3.849], [2.196, 4.761, 9.631], [8.127, 2.542, 9.801], [10.828, 2.39, 6.266], [5.393, 8.447, 10.243], [9.917, 0.412, 10.959], [0.956, 8.092, 2.507], [5.315, 1.012, 2.066], [9.583, 9.354, 9.442], [4.214, 3.66, 10.405], [9.21, 3.726, 3.243], [10.475, 6.04, 2.129], [7.903, 10.093, 0.001], [7.809, 11.247, 6.618], [3.07, 6.265, 4.871], [1.708, 7.666, 9.268], [5.678, 1.31, 10.135], [7.292, 8.817, 8.298], [6.52, 5.028, 9.615], [6.92, 7.49, 0.792], [3.059, 0.73, 5.529]], "Pb": [[7.499, 0.543, 2.685], [10.731, 5.524, 11.246], [5.243, 1.537, 5.684], [1.35, 1.966, 0.496], [7.645, 11.417, 9.073], [3.201, 7.853, 2.399], [6.333, 4.89, 7.038], [1.247, 0.932, 7.542], [3.24, 8.418, 5.782], [0.094, 3.124, 3.296], [5.073, 3.485, 2.356]], "Ta": [[2.736, 4.669, 5.703], [4.081, 0.215, 9.905], [3.123, 5.237, 11.252], [2.088, 0.08, 4.102], [6.284, 9.193, 0.346], [6.331, 3.088, 10.014], [11.044, 9.301, 5.53], [9.342, 1.068, 6.311], [9.915, 10.03, 11.13], [10.204, 2.272, 9.839], [8.916, 6.938, 5.441], [8.54, 5.444, 2.606], [11.3, 4.171, 6.875], [8.854, 7.635, 8.597], [4.058, 11.16, 1.646], [2.033, 8.849, 10.732], [5.394, 8.876, 8.35], [3.377, 3.547, 8.616], [10.639, 7.938, 2.722], [6.839, 5.73, 11.453]]}}, "run_times": ["melt and quench on the learned potential PET-MAD-S 1.6 (with VASP's single points, to correct its pressure), 6 runs (101 to 104 atoms): 8,471 to 11,516 s each on 4 vCPUs (AMD EPYC).", "r²SCAN+rVV10 relaxation in VASP, 6 runs (101 to 104 atoms): 1,414 to 4,943 s each on 16 vCPUs (AMD EPYC, Intel Xeon).", "r²SCAN response to a field in VASP, 4 runs (101 to 104 atoms): 1,545 to 4,939 s each on 16 vCPUs (AMD EPYC, Intel Xeon).", "r²SCAN response to a field in VASP (again, by damped steps, as the Born charges had missed their sum rule), 4 runs (101 to 104 atoms): 2,943 to 10,040 s each on 16 vCPUs (AMD EPYC, Intel Xeon).", "r²SCAN+rVV10 force constants in VASP, 4 runs (101 to 104 atoms): 984 to 2,334 s each on 16 vCPUs (AMD EPYC, Intel Xeon).", "r²SCAN+rVV10 elastic constants in VASP, 6 runs (101 to 104 atoms): 1,687 to 3,478 s each on 16 vCPUs (AMD EPYC, Intel Xeon).", "HSE06 levels in VASP, 4 runs (101 to 104 atoms): 395 to 584 s each on 16 vCPUs (AMD EPYC).", "r²SCAN optical spectrum in VASP, 4 runs (101 to 104 atoms): 680 to 1,572 s each on 16 vCPUs (AMD EPYC, Intel Xeon)."]}